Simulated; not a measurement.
{"formula": "Dy2O3", "space_group": "Ia-3", "property": "relaxed structure and ground state", "method": {"name": "r²SCAN", "program": "VASP 6.6.1", "in_general": "The crystal is relaxed with density functional theory in VASP, a plane-wave PAW code, using r²SCAN, a meta-GGA functional, with spin. DFT starts from a learned potential's guess (PET-MAD or PET-OMat) where that lies near the starting structure, and from the starting structure too where the guess goes far. A few collinear magnetic orders are tried wherever a moment survives, and the relaxation keeps the starting symmetry unless such an order lowers it. All this is at 0 K, for perfectly ordered crystals, without zero-point energy, spin–orbit coupling, a Hubbard U or long-range dispersion forces. VASP gives the energies, forces and stresses, and our own optimiser moves the atoms and the cell, with the stress corrected for the finite cutoff.", "caveats": ["Holding 4f in the core leaves false steps in formation energy. Beyond La's own error against measurement, our sesquioxides in plain r²SCAN are bound too weakly by 0.4 eV for each Pr, 0.2 for Nd and 0.1 for Sm, Gd or Lu, and too strongly by 0.1 for Tb to Er and 0.25 for Tm.", "The steps are smaller in halides and alloys. The energy above competing phases mostly cancels these steps. A frozen 4f shell overstates the lanthanides' contraction. In our r²SCAN tests against measured cells, insulators' volumes were typically 2% too large with Pr or Nd and 1 to 2% too small with Dy to Tm, against 0.5% too large with Y, La or Lu.", "Our PAW files hold the 4f electrons of Dy in the core, as those of a trivalent ion, so its 4f moments and levels are left out unless a method treats that shell by name."]}, "notes": ["Dy is calculated as trivalent, with its 4f electrons held in the core, so their moment and levels are left out.", "Holding 4f in the core leaves false steps in formation energy. Beyond La's own error against measurement, our sesquioxides in plain r²SCAN are bound too weakly by 0.4 eV for each Pr, 0.2 for Nd and 0.1 for Sm, Gd or Lu, and too strongly by 0.1 for Tb to Er and 0.25 for Tm. The steps are smaller in halides and alloys. The energy above competing phases mostly cancels these steps. A frozen 4f shell overstates the lanthanides' contraction. In our r²SCAN tests against measured cells, insulators' volumes were typically 2% too large with Pr or Nd and 1 to 2% too small with Dy to Tm, against 0.5% too large with Y, La or Lu."], "values": {"volume_Å3_per_atom": 14.88, "density_g_per_cm3": 8.32, "band_gap_eV": 4.52, "least_direct_gap_eV": 4.55, "magnetic_order_without_4f_moments": "none"}, "structure": {"cell": {"a": 10.599}, "sites": [["Dy", "8a", 0, 0, 0], ["Dy", "24d", 0.2823, 0, 0.25], ["O", "48e", 0.0986, 0.1412, 0.6295]], "relaxed_in": "r²SCAN", "starting_structure": "a calculated one from the Materials Project", "before_relaxation": {"space_group": "Ia-3", "cell": {"a": 10.665}, "sites": [["Dy", "8a", 0, 0, 0], ["Dy", "24d", 0.2821, 0, 0.25], ["O", "48e", 0.0989, 0.1411, 0.6293]]}}, "notes_on_the_results": {"notes": ["Relaxed Dy₂O₃: space group Ia-3, 40 atoms in the primitive cell, 14.88 Å³ per atom, 8.32 g/cm³", "Neighbours: Dy1 has 6 O at 2.28 Å [DyO₆ octahedron, angles 80 to 100°]. Dy2 has 6 O (2 at 2.25, 2 at 2.26 and 2 at 2.34 Å). O has 4 Dy at 2.25 to 2.34 Å. The shortest Dy–Dy distance is 3.51 Å.", "Formation energy: −3.907 eV per atom, from hcp Dy (space group P6_3/mmc; taken without spin, though weak 5d moments would lower it by about 20 meV per atom) and O₂ molecules.", "Magnetism: no moments survive from a start with parallel spins. Dy's 4f moment is left out, since its 4f electrons are held in the core.", "Band gap (r²SCAN): 4.52 eV, indirect, from a point near k = (0.5, 0, 0) to Γ. At their nearest, the two edges' k-points lie 0.30 Å⁻¹ apart. The least direct gap is 4.55 eV, at Γ. Here k is in the reciprocal axes of the conventional cell."]}, "run_times": {"this_calculation": ["The learned potential PET-OMat, first guess at the structure, which DFT may not use (40 atoms): 10 s on 4 vCPUs (Intel Xeon).", "VASP, r²SCAN single point, 2 runs (40 atoms): 15 min (2×2×2 k-mesh, spin-polarised, light settings) and 16 min (32 k-points) on 4 vCPUs (AMD EPYC).", "The learned potential PET-OMat, finite-difference Hessian to precondition DFT's relaxation (40 atoms): 8 s on 4 vCPUs (Intel Xeon).", "VASP, r²SCAN relaxation (40 atoms, 2×2×2 k-mesh, 2 steps): 6.7 min on 16 vCPUs (AMD EPYC).", "VASP, r²SCAN single point with band energies (40 atoms, 3×3×3 k-mesh, bands at 38 k-points): 11 min on 16 vCPUs (Intel Xeon).", "Together these used 6.8 vCPU-hours."]}}